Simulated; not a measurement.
{"formula": "W2SeS3", "space_group": "Pm", "property": "electronic permittivity and Born charges", "method": {"name": "HSE06 perturbation theory, with the ions held, on the structure from r²SCAN+rVV10", "program": "dft", "known_error": "In our tests of HSE06 on 19 crystals without moments, the electronic permittivity was typically 2% from the measured one, and at worst 35% too low."}, "notes": ["Those differ slightly, which adds to the error of any difference between the runs, and can by itself fail a check.", "The indices and the reflectance, at normal incidence, hold well below the gap and above the vibrations, and the polarisability is by Clausius and Mossotti's relation. A single permittivity is a mean over directions, and the single index and the reflectance follow from the mean electronic permittivity. The principal indices are listed lowest first, and the birefringence is their spread.", "Tensors have x along a and y in the plane of a and b, and a Born tensor is that of the atom at its site's listed position, with a row for each direction of the field. An element's sites are numbered in the structure's order.", "The structure's stability wasn't tested in HSE06.", "The values leave out spin–orbit coupling.", "The remaining notes are on the crystal's structure and ground state.", "The gap in r²SCAN+rVV10 is typically 20 to 30% too narrow, by our tests.", "With spin–orbit coupling a gap in r²SCAN+rVV10 is usually too narrow, so it needn't be nearer the real one than the gap without."], "caution": "Some of these results are doubtful; see the notes after them.", "values": {"electronic_permittivity": 10.6, "refractive_index": 3.25, "principal_refractive_indices": [2.332, 3.624, 3.627], "birefringence": 1.295, "reflectance_below_the_gap": 0.281, "electronic_polarisability_Å3_per_formula_unit": 20.5, "electronic_permittivity_tensor": [[13.1, 0, 0], [0, 13.2, 0], [0, 0, 5.44]], "born_charges_e": [{"site": "W1", "mean": -0.61, "tensor": [[-0.85, 0, -0.03], [0, -0.55, 0], [-0.04, 0, -0.44]]}, {"site": "W2", "mean": -0.55, "tensor": [[-0.5, 0, 0.02], [0, -0.84, 0], [0.05, 0, -0.32]]}, {"site": "Se", "mean": 0.5, "tensor": [[0.45, 0, -0.01], [0, 0.65, 0], [0.01, 0, 0.39]]}, {"site": "S1", "mean": 0.2, "tensor": [[0.27, 0, 0.04], [0, 0.21, 0], [0.02, 0, 0.13]]}, {"site": "S2", "mean": 0.16, "tensor": [[0.16, 0, -0.03], [0, 0.21, 0], [-0.02, 0, 0.11]]}, {"site": "S3", "mean": 0.31, "tensor": [[0.48, 0, 0.02], [0, 0.31, 0], [-0.02, 0, 0.13]]}]}, "structure": {"cell": {"a": 5.544, "b": 3.204, "c": 7.343, "beta": 120.31}, "sites": [["W", "1a", 0, 0, 0], ["W", "1b", 0.4943, 0.5, 0.9994], ["Se", "1a", 0.8442, 0, 0.2696], ["S", "1a", 0.5032, 0, 0.758], ["S", "1b", -0.0016, 0.5, 0.7539], ["S", "1b", 0.3274, 0.5, 0.2443]], "relaxed_in": "r²SCAN+rVV10", "starting_structure": "a calculated one from the Open Quantum Materials Database"}, "ground_state": {"method": "r²SCAN+rVV10", "program": "dft", "energy_above_hull_meV_per_atom": 3, "magnetic_order": "none"}, "notes_on_the_results": {"notes": ["The field's k-mesh was a little too coarse. So HSE06's response is corrected by two thirds of the change that r²SCAN shows from that mesh to a converged one, since HSE06's electronic permittivity changed by about that share in our tests. Uncorrected, the mean electronic permittivity is 10.54.", "Light that passes straight through the layers has indices of 3.624 and 3.627, which differ by 0.003.", "Where the gap without exact exchange is narrow or closed, as it is here, HSE06's electronic permittivity can be far off.", "The remaining notes are on the crystal's structure and ground state.", "The crystal's relaxation moved far from the starting structure."]}, "run_times": {"this_property": ["HSE06 single point (6 atoms, 36 k-points): 11 s on 16 vCPUs (AMD EPYC).", "HSE06 DFPT permittivity and Born charges with their ground state, 2 runs (6 atoms): 4.4 min (36 k-points) and 12 min (144 k-points) on 16 vCPUs (AMD EPYC).", "r²SCAN DFPT permittivity and Born charges with their ground state (6 atoms, 144 k-points): 24 s on 16 vCPUs (AMD EPYC).", "r²SCAN DFPT permittivity and Born charges with their ground state (6 atoms, 140 k-points, further k-points of its own for the field's response): 21 s on 16 vCPUs (AMD EPYC).", "Together these used 4.7 vCPU-hours."]}}